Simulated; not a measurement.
{"formula": "LiTlBi2O6", "space_group": "R3", "property": "band gap", "method": {"name": "HSE06, without phonons or spin–orbit coupling, but for the values that name the coupling", "program": "dft", "known_error": "In our tests on 150 semiconductors to which it gave 1 to 4 eV, HSE06 missed the measured gap by 0.3 eV on average, and was up to about 1 eV too narrow in ionic ones."}, "notes": ["The change that spin–orbit coupling makes to the gap is from HSE06 made self-consistent with it.", "In our tests on 16 gaps under 4 eV, HSE06 with the coupling was 0.2 eV narrower than measured on average, and it can be 1 eV narrower in an ionic crystal.", "Coordinates of k are in the reciprocal axes of the conventional cell."], "values": {"band_gap_eV": 1.71, "gap_type": "indirect", "valence_top_at": "zone-boundary point k = (0, 0.5, 1)", "conduction_bottom_at": "zone-boundary point k = (0, 0, 1.5)", "least_direct_gap_eV": 1.96, "least_direct_gap_at": "zone-boundary point k = (0, 0, 1.5)", "band_gap_with_spin_orbit_eV": 1.66, "least_direct_gap_with_spin_orbit_eV": 1.92}, "structure": {"cell": {"a": 5.645, "c": 15.114}, "sites": [["Li", "3a", 0, 0, 0], ["Tl", "3a", 0, 0, 0.4999], ["Bi", "3a", 0, 0, 0.2253], ["Bi", "3a", 0, 0, 0.7114], ["O", "9b", 0.0141, 0.296, 0.6197], ["O", "9b", 0.0321, 0.6917, 0.7806]], "relaxed_in": "r²SCAN", "starting_structure": "a calculated one from the Alexandria database"}, "ground_state": {"method": "r²SCAN", "program": "dft", "energy_above_hull_meV_per_atom": 62, "band_gap_eV": 1.11, "band_gap_with_spin_orbit_eV": 1.06, "magnetic_order": "none"}, "run_times": {"this_property": ["HSE06 single point with band energies, 2 runs (10 atoms): 22 s (3×3×3 k-mesh, bands at 3 k-points) and 78 s (5×5×5 k-mesh, bands at 5 k-points) on 16 vCPUs (Intel Xeon).", "HSE06+SOC single point with band energies (10 atoms, 3×3×3 k-mesh, bands at 3 k-points): 2.4 min on 16 vCPUs (Intel Xeon).", "Together these used 65 vCPU-minutes."]}}